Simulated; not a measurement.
{"formula": "PbHfO3", "space_group": "Pbam", "property": "the electronic and static permittivities, Born charges and optical vibrations at Γ", "method": {"name": "the dielectric response, starting from the crystal as relaxed in PBEsol", "program": "our DFT code", "run_in": "PBEsol", "as_run": ["Our DFT code calculated the response to a field and the vibrations at Γ by perturbation theory in PBEsol, for the relaxed crystal."], "by_quantity": ["birefringence: PBEsol, of the electrons alone, at long wavelengths; in size", "refractive index: PBEsol, of the electrons alone, at long wavelengths"], "in_general": "Perturbation theory gives the electronic permittivity and, except in most magnets, the Born charges. Where it can't take the ground state's functional, another stands in. Harmonic vibrations give the ions' part. Against measurements, r²SCAN's electronic permittivity was typically 5% off (HSE06's 2%), at worst 31% high or 66% low, and the top frequency 3%. Across 120 crystals, r²SCAN's static permittivity was typically 4% off below 20, and 21% above. Our DFT code gives the electrons' response and force constants. A repeat uses VASP. Our own scripts take slopes where runs give only forces or Berry phases, impose symmetry and sum rules, find the modes, and apply Gonze and Lee's formulas."}, "notes": ["Our DFT code calculated the response to a field and the vibrations at Γ by perturbation theory in PBEsol, for the relaxed crystal."], "structure": {"cell": {"a": 5.84, "b": 11.696, "c": 8.153}, "sites": [["Pb", "4g", 0.2111, 0.1288, 0], ["Pb", "4h", 0.204, 0.1239, 0.5], ["Hf", "8i", 0.2427, 0.3758, 0.2503], ["O", "4e", 0, 0, 0.2944], ["O", "4f", 0, 0.5, 0.2702], ["O", "4g", 0.2039, 0.9041, 0], ["O", "4h", 0.2278, 0.8444, 0.5], ["O", "8i", 0.0289, 0.2391, 0.2203]], "relaxed_in": "PBEsol", "starting_structure": "a measured one from the Crystallography Open Database"}, "values": {"electronic_permittivity": 6.17, "static_permittivity": 88.9, "refractive_index": 2.484, "birefringence": 0.05, "lowest_optical_vibration_at_Γ_in_cm⁻¹": 22, "highest_vibration_at_Γ_without_the_longitudinal_shift_in_cm⁻¹": 788, "highest_vibration_at_Γ_with_the_longitudinal_shift_in_cm⁻¹": 788}, "notes_on_the_results": {"notes": ["Electronic permittivity ε∞, with the ions held: 6.05 along a, 6.29 along b and 6.17 along c, with a mean of 6.17. Well below the gap and above the vibrations, the mean gives a refractive index of 2.484, and the birefringence is 0.050.", "Born charges in e, as means over directions, with their range over an element's sites: Pb +3.48 to +3.56, Hf +5.68, O −3.11 to −3.05.", "Static permittivity, with the ions free and the cell held: 52.8 along a, 120 along b and 93.7 along c, with a mean of 88.9. Of the 82.8 that the ions add to the mean, 20.4 comes from the vibration at 61 cm⁻¹ (kinetic energy 46% Pb, 32% O and 23% Hf), 14.3 from that at 47 cm⁻¹ (79% Pb and 12% O) and 8.08 from that at 52 cm⁻¹ (75% Pb and 16% Hf). The polar vibrations' mean frequency, weighted by what each adds and taken over inverse squares, is 68 cm⁻¹.", "Optical vibrations at Γ, without the longitudinal shift, run from 22 to 788 cm⁻¹, and number 117. The lowest one's kinetic energy is 78% Pb and 19% O, and the highest one's 100% O. With the field that a long polar wave brings, the polar vibrations reach 765 cm⁻¹ at most, so the highest frequency is still the 788 of one that isn't polar."]}, "run_times": {"this_calculation": ["Our DFT code, PBEsol DFPT Γ-point phonons, permittivity and Born charges with their ground state (40 atoms, 36 k-points, 192-point k-mesh for the field's response in a reduced basis): 55 min on 16 vCPUs (AMD EPYC)."]}}